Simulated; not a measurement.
{"formula": "KAuS2", "space_group": "P4/mbm", "property": "spin–orbit splittings at the band edges", "method": {"name": "r²SCAN with spin–orbit coupling", "program": "dft", "known_error": "In our tests on 11 semiconductors with no atom heavier than tellurium, r²SCAN's split-off energies were typically 5% under the measured ones (in Carrier and Wei, arXiv:cond-mat/0403409), while its gaps are usually too narrow, and its spin splittings have had only one test against measurement (Sakano et al., arXiv:1205.3005)."}, "notes": ["The bands, and so the gap, were made self-consistent with spin–orbit coupling, with no atom moved.", "The crystal has an inversion, which with time reversal keeps every level twofold, so no band's spins are split.", "Coordinates of k are in the reciprocal axes of the conventional cell.", "The remaining notes are on the crystal's structure and ground state.", "The gap in r²SCAN+rVV10 is typically 20 to 30% too narrow, by our tests."], "values": {"r²SCAN_gap_without_the_coupling_eV": 1.22, "r²SCAN_gap_with_the_coupling_eV": 1.23, "valence_top_at": "Γ", "conduction_bottom_at": "near k = (0.5, 0.49, 0.23)", "valence_spin_splitting_meV": 0, "valence_spin_splitting_coefficient_α_eV_Å": 0, "conduction_spin_splitting_meV": 0, "conduction_spin_splitting_coefficient_α_eV_Å": 0}, "structure": {"cell": {"a": 7.405, "c": 3.501}, "sites": [["K", "2a", 0, 0, 0], ["Au", "2d", 0, 0.5, 0], ["S", "4h", 0.1517, 0.6517, 0.5]], "relaxed_in": "r²SCAN+rVV10", "starting_structure": "a calculated one, made by putting other elements into a structure from the Materials Project or the Crystallography Open Database and relaxing it with the learned potential PET-OMat"}, "ground_state": {"method": "r²SCAN+rVV10", "program": "dft", "energy_above_hull_meV_per_atom": 0, "magnetic_order": "none"}, "notes_on_the_results": {"notes": ["Without the coupling, neither edge is a threefold level that lies clear of the other bands, so no split-off energy is given."]}, "run_times": {"this_property": ["r²SCAN single point, 2 runs (8 atoms): 5 s (63 k-points) and 8 s (192 k-points) on 4 vCPUs (AMD EPYC).", "r²SCAN single point with band energies, 3 runs (8 atoms, 63 k-points): from 6 s (bands at 20 k-points) to 11 s (bands at 43 k-points) on 4 vCPUs, summing to 23 s.", "r²SCAN+SOC single point with band energies (8 atoms, 63 k-points, with a search for the band edges over many further k-points): 7 s on 16 vCPUs (AMD EPYC).", "Together these used 4.3 vCPU-minutes."]}}